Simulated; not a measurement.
{"formula": "TlAg2AsS4", "space_group": "I222", "property": "effective masses", "method": {"name": "r²SCAN without spin–orbit coupling or phonons, as the bare bands' conductivity masses, averaged over each edge's carriers at 300 K", "program": "The DFT code and BoltzTraP2 26.3.1"}, "notes": ["A carrier's mass is the harmonic mean over directions.", "The distance to the next band is the least at one k-point, among the states within 0.1 eV of the edge.", "Spin–orbit coupling on its heavy atoms can change the masses markedly.", "Coordinates of k are in the reciprocal axes of the conventional cell.", "The remaining notes are on the crystal's structure and ground state.", "r²SCAN puts Cu's and Ag's filled d levels too high, so such a compound's gap is typically 0.6 to 1.1 eV too narrow, and can close."], "caution": "Some of these results are doubtful; see the notes after them.", "values": {"electron_mass_mₑ": 1.1, "electron_masses_by_direction_mₑ": {"along c": 0.68, "along b": 1.5, "along a": 2.0}, "electron_density_of_states_mass_mₑ": 2.7, "effective_density_of_conduction_states_at_300_K_per_cm3": 1.1e+20, "conduction_bottom_at": "near k = (0.4, 0.48, 0.48)", "distance_to_the_next_conduction_band_eV": 1.32, "hole_mass_mₑ": 0.5, "hole_masses_by_direction_mₑ": {"along a": 0.39, "along b": 0.49, "along c": 0.71}, "hole_density_of_states_mass_mₑ": 0.49, "effective_density_of_valence_states_at_300_K_per_cm3": 8.7e+18, "valence_top_at": "zone-boundary point k = (0, 0, 1)", "distance_to_the_next_valence_band_eV": 0.9}, "structure": {"cell": {"a": 6.71, "b": 6.933, "c": 8.214}, "sites": [["Tl", "2a", 0, 0, 0], ["Ag", "4j", 0, 0.5, 0.1972], ["As", "2c", 0, 0, 0.5], ["S", "8k", 0.1882, 0.1866, 0.3502]], "relaxed_in": "r²SCAN", "starting_structure": "a calculated one from the Alexandria database"}, "ground_state": {"method": "r²SCAN", "program": "dft", "energy_above_hull_meV_per_atom": 0, "magnetic_order": "none"}, "notes_on_the_results": {"notes": ["The gap of these bands, 0.95 eV, is well under HSE06's with spin–orbit coupling, 1.63, so their edges may be other states than the real ones, or have other shapes."], "on_the_method": {"known_error": "These bands' gap is far from HSE06's, which our tests don't cover, and a light band's mass can then be off by a factor of two or more."}}, "run_times": {"this_property": ["r²SCAN single point with band energies, 3 runs (8 atoms, 5×5×5 k-mesh): from 12 s (bands at 1 k-point) to 18 s (bands at 31 k-points) on 4 vCPUs (AMD EPYC), summing to 47 s.", "r²SCAN single point with band energies, 4 runs (8 atoms, 5×5×5 k-mesh): from 11 s (bands at 230 k-points) to 16 s (bands at 320 k-points) on 16 vCPUs (AMD EPYC), summing to 50 s.", "BoltzTraP2, band interpolation and Boltzmann transport (8 atoms, 2 bands, 539 irreducible k-points): 22 s on 4 vCPUs (AMD EPYC).", "Together these used 18 vCPU-minutes."]}}